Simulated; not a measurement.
{"series": "A molecule parts over two of the surface's atoms (the proton's relay: none; the surface: bare rutile SnO₂(110); the atoms to which its halves are drawn: Sn and O)", "what_changes": "the etchant", "about": "These values are gathered from the members' own records, and the series may have further members that aren't given here. A pair of members is compared in the methods that have both. The methods disagree on it if two put it in opposite orders, each by more than any stated margin, and it's otherwise too close to tell if one is within that margin. Signs are counted likewise. A percentage is null where the mean size is within the margin. Agreement between methods doesn't show that they're right.", "quantities": [{"quantity": "the largest rise on the whole way from the reactants to the products, any desorption included, in eV", "methods_and_checks": ["Plane-wave PAW DFT on slabs in VASP 6.6.1, with no zero-point terms. A learned potential proposed the structures, r²SCAN+rVV10 converged them, and any other method is a single point on those. This sort of step hasn't been checked against measurements. Where 17 saddles from the same search were set against experiments, mostly for small molecules on silicon and metals, r²SCAN+rVV10's energy from the gas was off by 0.38 eV on average (70% of their mean size), and too low in 16. These checks, and any counts of repeated searches, are from calculations in our DFT code, another code. The quickest 26 of 28 steps that were searched afresh in both codes had the same sort of outcome, though in one a search found only a part of the path. Their r²SCAN+rVV10 barriers and other energies differed by a mean 0.018 eV (under 2%), and by at most 0.05 eV but for two reaction energies (0.13 and 0.28 eV), whose searches probably found different products. The other 2 weren't compared. RPBE has no dispersion term, so can put a state that dispersion binds, as it does a large adsorbed molecule, far too high. The methods' agreement is therefore also counted without it."], "members": [{"member": "HBr", "note": "No saddle was found. Its own record lists a doubt.", "r²SCAN+rVV10": 0.0}, {"member": "HCl", "note": "No saddle was found. Its own record lists a doubt.", "r²SCAN+rVV10": 0.0}]}, {"quantity": "the reaction energy, in eV", "methods_and_checks": ["Plane-wave PAW DFT on slabs in VASP 6.6.1, with no zero-point terms. A learned potential proposed the structures, r²SCAN+rVV10 converged them, and any other method is a single point on those. This sort of step hasn't been checked against measurements. Where 17 saddles from the same search were set against experiments, mostly for small molecules on silicon and metals, r²SCAN+rVV10's energy from the gas was off by 0.38 eV on average (70% of their mean size), and too low in 16. These checks, and any counts of repeated searches, are from calculations in our DFT code, another code. The quickest 26 of 28 steps that were searched afresh in both codes had the same sort of outcome, though in one a search found only a part of the path. Their r²SCAN+rVV10 barriers and other energies differed by a mean 0.018 eV (under 2%), and by at most 0.05 eV but for two reaction energies (0.13 and 0.28 eV), whose searches probably found different products. The other 2 weren't compared. RPBE has no dispersion term, so can put a state that dispersion binds, as it does a large adsorbed molecule, far too high. The methods' agreement is therefore also counted without it."], "members": [{"member": "HBr", "note": "Its own record lists a doubt. Its path ends as Br (on 1 Sn) + H (on 1 O).", "r²SCAN+rVV10": -2.62, "HSE06-D3(BJ)": -2.7, "rev-vdW-DF2": -2.3, "RPBE": -1.64}, {"member": "HCl", "note": "Its own record lists a doubt. Its path ends as Cl (on 1 Sn) + H (on 1 O).", "r²SCAN+rVV10": -2.48, "HSE06-D3(BJ)": -2.5, "rev-vdW-DF2": -2.14, "RPBE": -1.53}], "agreement": {"margin": 0.03, "all methods but RPBE": {"on_each_member's_sign": {"agree": 2, "disagree": 0}, "on_each_pair's_order": {"agree": 1, "disagree": 0}}, "all methods": {"on_each_member's_sign": {"agree": 2, "disagree": 0}, "on_each_pair's_order": {"agree": 1, "disagree": 0}}, "HSE06-D3(BJ) against r²SCAN+rVV10": {"on_each_member's_sign": {"agree": 2, "disagree": 0}, "on_each_pair's_order": {"agree": 1, "disagree": 0}, "mean_difference": -0.05, "mean_absolute_difference_as_percent_of_the_mean_size": 2.0, "mean_absolute_difference_in_changes_between_members_as_percent_of_their_mean_size": 42.9}, "rev-vdW-DF2 against r²SCAN+rVV10": {"on_each_member's_sign": {"agree": 2, "disagree": 0}, "on_each_pair's_order": {"agree": 1, "disagree": 0}, "mean_difference": 0.33, "mean_absolute_difference_as_percent_of_the_mean_size": 12.9, "mean_absolute_difference_in_changes_between_members_as_percent_of_their_mean_size": 14.3}, "RPBE against r²SCAN+rVV10": {"on_each_member's_sign": {"agree": 2, "disagree": 0}, "on_each_pair's_order": {"agree": 1, "disagree": 0}, "mean_difference": 0.965, "mean_absolute_difference_as_percent_of_the_mean_size": 37.8, "mean_absolute_difference_in_changes_between_members_as_percent_of_their_mean_size": 21.4}}}]}